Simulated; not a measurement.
{"fragment": "CH3CNCH3", "formula": "C3H6N", "face": "CoSi₂(110)", "about": "Part of a network of reactions for the thermal atomic layer deposition of CoSi2 on itself. The slab was cut from the crystal at rev-vdW-DF2's lattice (a = 5.349 Å), and is 7.6 Å thick, with its lowest 60% of atoms held and Co and Si outermost. In rev-vdW-DF2 its surface energy is 16% above that of the lowest face that was tried, (111), at chemical potentials midway between those of the film's equilibria with its two neighbouring solids. In rev-vdW-DF2's tests of this slab with Cl, CO and an adatom, a finer k-mesh than the energies' moved an energy of adsorption by up to 0.03 eV (1.8%), a wider cell (where the site was the same) by 0.02 eV (1.3%), and more held layers by 0.03 eV (1.8%), where the percentages are of those energies' mean size.", "method": "Plane-wave PAW DFT. rev-vdW-DF2 made the structures and vibrations, from starts that learned potentials proposed, and r²SCAN+rVV10, optB88-vdW and RPBE are single points on those structures. optB88-vdW is close kin to rev-vdW-DF2, so their agreement shows little, and RPBE has no dispersion, so it binds large fragments too weakly. A star marks what is adsorbed. Each fragment is alone in its cell on a clean face, where a film that grows is crowded and rough. Energies are electronic, with no zero-point energy unless they say so. The slab is Co30Si60, with its lowest 54 atoms held, in a cell of 1.21 nm² by 25 Å, with a dipole correction. Its k-mesh is 2×2 shifted for structures and 3×3 shifted for energies, which are extrapolated from a Gaussian smearing of 0.2 eV. Each energy had a search for lower electronic states. rev-vdW-DF2's also tested for a magnet, and the other methods have spin only where it found one. Free molecules and solids were relaxed in rev-vdW-DF2 too, in cells and meshes of their own, and each method has one cutoff for them and the slab. Atoms count as bonded within 1.22 times the sum of their covalent radii plus 0.1 Å, and hollows of different stacking aren't told apart. Wavenumbers are with the slab held still, so by the reduced mass the stretch of a bond to one of its atoms is too low, by up to about half where that atom is much the lighter.", "search": "The learned potential PET-MAD relaxed 112 starts, which were made by docking it at random sites. It then tried 64 changes to the lowest. Another learned potential relaxed 144 more starts. DFT relaxed 5 of the proposed structures.", "known_errors": ["Against 9 binding energies of H, O and small molecules on Ru, Rh and Ir, derived from measurements, the mean absolute error was 0.33 eV (29% of the mean size) in rev-vdW-DF2, 0.49 (43%) in r²SCAN+rVV10, 0.33 (29%) in optB88-vdW and 0.29 (25%) in RPBE. In rev-vdW-DF2, all of them were too strong. RPBE's error is mostly that of NH₃ and two alkanes, which it binds too weakly or not at all. In rev-vdW-DF2, 7 differences between them of over 0.2 eV (0.61 on average) were 25% off, and 100% had the right sign. So rev-vdW-DF2 missed our pass mark (0.2 eV and 25%, with differences under 50% off and 85% right in sign). Trends between faces are barely tested. No measured case had a halogen, a precursor or a large ligand, or was on Mo or a compound.", "A random 75 early fragments were searched again, about three times as hard and from another seed. In rev-vdW-DF2 that found a state over 0.1 eV lower (3% of a mean formation energy) in 6 of them, by at most 0.8 eV. The larger ones among them had had about 50 to 65 starts on PET-MAD, where later ones have 112."], "formation_energy_eV": {"reaction": "3 CH4(g) + NH3(g) → CH3CNCH3* + 4.5 H2(g)", "rev-vdW-DF2": 1.94, "r²SCAN+rVV10": 2.22, "optB88-vdW": 1.81, "RPBE": 3.23, "range": "1.42 eV, 62% of their mean size (0.41 eV without RPBE)", "signs": "agree"}, "in_rev-vdW-DF2": {"bonded": "C to 1 Si; N to 1 Si", "bonds_to_the_slab_Å": {"C5–Si(s)": [1.88], "N6–Si(s)": [1.86]}, "own_bonds_Å": {"C1–C5": 1.49, "C5–N6": 1.32, "N6–C7": 1.47}, "bader_charge_e": -0.94, "bader_charges_e": {"C1": 0.01, "C5": -0.06, "N6": -1.4, "C7": 0.31}, "work_function_eV": {"clean": 5.09, "with_it": 4.21}, "largest_move_of_a_slab_atom_Å": 0.27, "poses_and_their_eV_above_it_on_the_structures_mesh": [["C to 1 Si; N to 1 Si", 0.0], ["C to 1 Co and 1 Si; N to 1 Co and 1 Si", 0.17], ["C to 1 Co; N to 1 Si", 0.21], ["C to 1 Co and 1 Si; N to 1 Co and 1 Si", 0.31]], "structure_Å": "C1 0.00 0.00 2.91; H2 1.02 0.37 2.74; H3 0.06 -0.90 3.55; H4 -0.56 0.76 3.48; C5 -0.69 -0.31 1.63; N6 -1.92 -0.77 1.61; C7 -2.68 -0.99 2.84; H8 -2.82 -0.04 3.38; H9 -2.15 -1.71 3.49; H10 -3.67 -1.40 2.59; Si(s) 0.11 -0.09 -0.07; Si(s) -2.68 -1.12 -0.05"}, "run_times": ["a search for a fragment's poses with the learned potential PET-MAD (100 atoms): 688 s on 16 vCPUs (AMD EPYC).", "relaxations with a learned potential, and not DFT (100 atoms): 21 s on one shared H100.", "rev-vdW-DF2 relaxation of a slab, 6 runs (90 to 100 atoms): 25 to 346 s each on 16 vCPUs (AMD EPYC, Intel Xeon).", "rev-vdW-DF2 single point on a slab, with a search for lower electronic states, 3 runs (90 to 100 atoms): 59 to 675 s each on 16 vCPUs (AMD EPYC, Intel Xeon).", "r²SCAN+rVV10 single point on a slab, with a search for lower electronic states, 2 runs (90 to 100 atoms): 132 to 482 s each on 16 vCPUs (AMD EPYC, Intel Xeon).", "optB88-vdW single point on a slab, with a search for lower electronic states, 2 runs (90 to 100 atoms): 52 to 154 s each on 16 vCPUs (AMD EPYC, Intel Xeon).", "RPBE single point on a slab, with a search for lower electronic states, 2 runs (90 to 100 atoms): 38 to 162 s each on 16 vCPUs (AMD EPYC, Intel Xeon).", "rev-vdW-DF2 force constants of an adsorbate by finite differences in the DFT code, 2 runs (100 atoms): 875 to 962 s each on 16 vCPUs (Intel Xeon)."]}